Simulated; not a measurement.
{"formula": "LiCoUS3", "space_group": "P2_1/m", "property": "refractive index and optical absorption", "method": {"name": "r²SCAN by independent particles, moved to HSE06's gap, without excitons, local fields, phonons or spin–orbit coupling", "program": "dft", "known_error": "We have no test on magnets, and in our tests on 54 other crystals with direct gaps over 1.2 eV, it missed the refractive index measured below the gap by 3% on average."}, "notes": ["Spin–orbit coupling, which is left out, splits a partly filled f shell, and may change the gap and this spectrum markedly.", "HSE06 can open a false gap in a magnetic chalcogenide, pnictide or intermetallic compound of V, Cr, Fe, Co or Ni that is really a metal, or make a real gap far too wide: in one of our tests three times the measured one.", "The onsets share the error of HSE06's gap. We have no test on such magnets, and in our tests on four magnetic dioxides of actinides HSE06 missed the measured gap by 0.3 eV on average.", "The remaining notes are on the crystal's structure and ground state.", "A partly filled 5f shell has several states in r²SCAN, and a calculation can end in one that is up to 0.1 eV per atom above the lowest, with another gap and another ranking of the magnetic orders.", "The ground state's moments on uranium are the spins alone, without the orbital moments that spin–orbit coupling brings. The real moments on uranium, and their order, may be quite different, or they may vanish.", "r²SCAN puts the filled 5f levels of uranium too high and the empty ones too low, so the real gap may be much wider than r²SCAN's.", "r²SCAN can choose the wrong magnetic order, or give one to a crystal that really has none.", "r²SCAN puts the magnetic metals Cr, Fe and Co too low in energy beside many of their compounds, so this crystal's energy above the hull may be too high."], "caution": "Some of these results are doubtful; see the notes after them.", "structure": {"cell": {"a": 7.656, "b": 3.732, "c": 8.135, "beta": 102.91}, "sites": [["Li", "2e", 0.1512, 0.25, 0.1515], ["Co", "2e", 0.5685, 0.25, 0.5723], ["U", "2e", 0.6894, 0.25, 0.2335], ["S", "2e", 0.0846, 0.25, 0.8375], ["S", "2e", 0.2673, 0.25, 0.4869], ["S", "2e", 0.5855, 0.25, 0.86]], "relaxed_in": "r²SCAN", "starting_structure": "a calculated one from the Alexandria database"}, "values": {"refractive_index_at_long_wavelengths": 3.12, "electronic_permittivity": 9.71, "refractive_index_at_589_nm": 3.34, "refractive_index_at_589_nm_by_polarisation": {"at 38° from c": 2.8, "at 51° from a": 3.31, "along b": 3.85}, "birefringence_at_long_wavelengths": 0.723, "birefringence_at_589_nm": 1.047, "abbe_number": null, "onset_of_direct_absorption_at_1_per_μm_eV": 1.12, "onset_above_band_gap_eV": 0.07, "onset_of_direct_absorption_at_10_per_μm_eV": 1.47, "direct_absorption_at_589_nm_per_μm": 26, "efficiency_of_an_ideal_solar_cell_0.5_μm_thick_by_direct_absorption_percent": 27.8}, "ground_state": {"method": "r²SCAN", "program": "dft", "energy_above_hull_meV_per_atom": 55, "magnetic_order": "antiferromagnetic"}, "notes_on_the_results": {"notes": ["Every transition is moved up by 0.81 eV, which makes the least direct gap 1.12 eV, as in HSE06. The band gap in HSE06 is 1.04 eV, and without phonons nothing is absorbed between the two.", "The transition across r²SCAN's least direct gap is weak: its Kane energy 2|p|²/m is 0.01 eV, as a mean over polarisations. The first transition at that point whose mean Kane energy is 1 eV or more lies 1.86 eV higher.", "Some polarisation reaches 1 per μm at 1.12 eV, and at 1.62 eV all of them do, a spread of 0.50 eV. The first polarisation lies at 25° from c and the last at 38° from a, 90° apart. In between, the strongest absorption falls back to 0.72 per μm, at 1.37 eV.", "Up to 8 eV, the mean ε₂, smoothed by 0.1 eV, has peaks of 7.0 at 2.3 eV and 7.0 at 4.2 eV.", "Light of 589 nm lies above the direct gap, so the index there is the real part of a complex one, which we haven't tested and which can change fast with the wavelength. The mean index doesn't rise from 656 nm to 486, where it is 3.43 and 2.77, so it has no Abbe number.", "Sunlight (AM1.5G) offers 45.9 mA/cm² above the band gap of 1.04 eV, of which a film 500 nm thick on a mirror, with no reflection at its front, absorbs 40.3 by direct transitions. With only the radiative loss of a perfect absorber with that gap, a film's efficiency would be 27.8%. That is as uncertain as the absorption near the edge.", "The shift exceeds the gap that it corrects, so the strength of the absorption near the edge is uncertain. Where that absorption is strong, the index is uncertain too, even at long wavelengths. In a magnet one shift for all transitions is crude, and those within an ion's own shell, which colour many such crystals, are missing. With uranium, spin–orbit coupling could lower the edge by anything from almost nothing to about 1.2 eV, and no value from this spectrum is corrected for that. If p, d or f levels of uranium form a band edge, spin–orbit coupling mixes them, which can brighten a weak or forbidden transition, though not one that parity forbids, and can shrink the spread between polarisations. r²SCAN misplaces the f levels of uranium, so the transitions from or to them are unreliable."]}, "run_times": {"this_property": ["HSE06 single point with band energies, 3 runs (24 atoms, 18 k-points, spin-polarised): from 9.3 min (bands at 1 k-point) to 18 min (bands at 6 k-points) on 16 vCPUs (Intel Xeon), summing to 44 min.", "PBEsol+U single point, 2 runs (24 atoms, 8 k-points, spin-polarised): 25 s to 2.8 min each on 4 vCPUs (Intel Xeon).", "PBEsol+U search for the lowest filling of the orbitals (24 atoms, 8 k-points, spin-polarised, light settings): 3.1 min on 4 vCPUs (Intel Xeon).", "r²SCAN single point with independent-particle optics, 2 runs (24 atoms, 100 k-points, spin-polarised): 1.8 min (1 k-point for the optics, 97 empty bands) and 60 min (157 empty bands, k·p interpolation between the k-points) on 16 vCPUs (Intel Xeon).", "Together these used 29 vCPU-hours."]}}